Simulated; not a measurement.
{"formula": "BiSnS2Cl", "space_group": "C2/m", "property": "refractive index and optical absorption", "method": {"name": "r²SCAN with spin–orbit coupling, by independent particles, with the shift that would give HSE06's gap without the coupling, and without excitons, local fields or phonons", "program": "dft", "known_error": "In our tests it missed 15 measured gaps of compounds of Tl, Pb or Bi by 0.4 eV on average, mostly too low, and eight refractive indices were 4% too high."}, "notes": ["Each transition is smeared by 0.1 eV, which limits how well an onset is placed.", "The remaining notes are on the crystal's structure and ground state.", "The ground state's two gaps alone don't show whether spin–orbit coupling has inverted the bands.", "Without spin–orbit coupling, the gap in r²SCAN+rVV10 of a compound of Pb, Bi or Po can be far wider than the real one, as it is in PbTe and Bi₂Te₃.", "With spin–orbit coupling a gap in r²SCAN+rVV10 is usually too narrow, unless the bands are inverted, so it needn't be nearer the real one than the gap without."], "values": {"refractive_index_at_long_wavelengths": 3.5, "electronic_permittivity": 12.3, "refractive_index_at_589_nm": 3.26, "refractive_index_at_589_nm_by_polarisation": {"at 27° from a": 3.01, "along b": 3.13, "at 24° from c": 3.62}, "birefringence_at_long_wavelengths": 0.771, "birefringence_at_589_nm": 0.611, "abbe_number": null, "onset_of_direct_absorption_at_1_per_μm_eV": 0.97, "onset_above_band_gap_eV": 0.34, "onset_of_direct_absorption_at_10_per_μm_eV": 1.28, "direct_absorption_at_589_nm_per_μm": 24, "efficiency_of_an_ideal_solar_cell_0.5_μm_thick_by_direct_absorption_percent": 16.4}, "structure": {"cell": {"a": 13.315, "b": 4.006, "c": 9.966, "beta": 92.55}, "sites": [["Bi", "4i", 0.2712, 0, 0.3085], ["Sn", "2a", 0, 0, 0], ["Sn", "2c", 0, 0, 0.5], ["S", "4i", 0.1009, 0, 0.7541], ["S", "4i", 0.3539, 0, 0.5559], ["Cl", "4i", 0.3616, 0, 0.9092]], "relaxed_in": "r²SCAN+rVV10", "starting_structure": "a calculated one, made by putting other elements into a structure from the Materials Project or the Crystallography Open Database and relaxing it with the learned potential PET-OMat"}, "ground_state": {"method": "r²SCAN+rVV10", "program": "dft", "energy_above_hull_meV_per_atom": 58, "magnetic_order": "none"}, "notes_on_the_results": {"notes": ["Every transition is moved up by 0.29 eV, which without the coupling would make the least direct gap 1.33 eV, as in HSE06. The coupling narrows r²SCAN's least direct gap by 0.43 eV, to 0.61 eV, which the shift makes 0.90 eV. It narrows r²SCAN's band gap by 0.51 eV, and the same change turns the 1.14 eV in HSE06 into 0.63 eV.", "Some polarisation reaches 1 per μm at 0.92 eV, and at 1.17 eV all of them do, a spread of 0.26 eV. The first polarisation lies at 5° from a and the last nearly perpendicular to the ab plane, 85° apart.", "Up to 8 eV, the mean ε₂, smoothed by 0.1 eV, has peaks of 9.2 at 1.8 eV and 12 at 3.3 eV.", "Light of 589 nm lies above the direct gap, so the index there is the real part of a complex one, which we haven't tested and which can change fast with the wavelength. The mean index doesn't rise from 656 nm to 486, where it is 3.47 and 3.30, so it has no Abbe number.", "Sunlight (AM1.5G) offers 61.2 mA/cm² above the band gap of 0.63 eV, of which a film 500 nm thick on a mirror, with no reflection at its front, absorbs 49.8 by direct transitions. With only the radiative loss of a perfect absorber with that gap, a film's efficiency would be 16.4%.", "Without the coupling, by the same functional and shift, absorption would reach 1 per μm at 1.44 eV, which is 0.30 eV above its band gap of 1.14 eV; the spread between polarisations would be 0.31 eV; at 589 nm the absorption would be 22 per μm and the index 3.84; a film's efficiency would be 24.7%."]}, "run_times": {"this_property": ["r²SCAN single point, 2 runs (10 atoms): 12 s (40 k-points) and 27 s (162 k-points) on 4 vCPUs (Intel Xeon).", "r²SCAN single point with band energies (10 atoms, 96 k-points, bands at 140 k-points): 16 s on 16 vCPUs (Intel Xeon).", "r²SCAN single point with band energies, 2 runs (10 atoms, 96 k-points): 19 s (bands at 10 k-points) and 27 s (bands at 29 k-points) on 4 vCPUs (Intel Xeon).", "HSE06 single point with band energies (10 atoms, 60 k-points, bands at 7 k-points): 44 s on 16 vCPUs (Intel Xeon).", "r²SCAN+SOC single point with band energies (10 atoms, 60 k-points, with a search for the band edges over many further k-points): 21 s on 16 vCPUs (Intel Xeon).", "r²SCAN+SOC ground state and band symmetries (10 atoms, 144 k-points): 84 s on 16 vCPUs (Intel Xeon).", "r²SCAN+SOC single point with independent-particle optics (10 atoms, 192 k-points, 1,536-point k-mesh for the optics, 194 bands): 8.4 min on 16 vCPUs (Intel Xeon).", "r²SCAN single point with independent-particle optics (10 atoms, 192 k-points, 1,536-point k-mesh for the optics, 97 bands): 87 s on 16 vCPUs (Intel Xeon).", "r²SCAN single point with independent-particle optics (10 atoms, 144 k-points, 97 bands, k·p interpolation between the k-points): 1.9 min on 4 vCPUs (Intel Xeon).", "Together these used 3.6 vCPU-hours."]}}